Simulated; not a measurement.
{"formula": "Ag2ZnGeSe4", "space_group": "I-4", "property": "large polarons", "method": {"name": "r²SCAN, by Fröhlich's model and Feynman's solution of it, from the band masses, the Born charges and the vibrations at Γ", "program": "dft", "known_error": "In our tests on six simple semiconductors and halides, the electrons' coupling lay within 20% of the value that follows from measurements in five (listed by Devreese, arXiv:cond-mat/0004497) and was half of it in CuCl (whose measured phonon we took from memory), and holes, edges of d or f bands and compounds of Pb, Bi or Po weren't tested."}, "notes": ["Spin–orbit coupling is left out. Where an edge is made of the levels of Se, other than s levels, it can change that carrier's mass severalfold, and the other values change with the mass.", "Masses are in electron masses, at the polar phonons' energy from each band edge, and α is the Fröhlich coupling. The model leaves out short-range forces, which can trap a carrier whatever its α.", "The remaining notes are on the crystal's structure and ground state.", "r²SCAN puts Cu's and Ag's filled d levels too high, so such a compound's gap is typically 0.6 to 1.1 eV too narrow, and can close."], "caution": "Some of these results are doubtful; see the notes after them.", "values": {"electron_frohlich_coupling": null, "electron_polaron_binding_meV": null, "electron_polaron_mass_m_e": null, "hole_frohlich_coupling": null, "hole_polaron_binding_meV": null, "hole_polaron_mass_m_e": null, "mean_longitudinal_polar_phonon_meV": null}, "structure": {"cell": {"a": 6.005, "c": 11.012}, "sites": [["Ag", "2a", 0, 0, 0], ["Ag", "2c", 0, 0.5, 0.25], ["Zn", "2b", 0, 0, 0.5], ["Ge", "2d", 0, 0.5, 0.75], ["Se", "8g", 0.2171, 0.2576, 0.6261]], "relaxed_in": "r²SCAN", "starting_structure": "a guess, made by putting other elements into another crystal's structure, and relaxing or resizing it with learned potentials"}, "ground_state": {"method": "r²SCAN", "program": "dft", "energy_above_hull_meV_per_atom": 0, "magnetic_order": "none"}, "notes_on_the_results": {"notes": ["A polar vibration is so soft that the coupling depends on small errors in the forces. The lowest polar one lies at 21 cm⁻¹, and its kinetic energy is 64% Ag and 31% Se. Adding (2.5 meV)² to the square of each vibration's energy changes the coupling by more than our limit of 8%.", "ε∞ is 8.37 and ε₀ is 11.2, and 1/ε∞ − 1/ε₀, as a mean over directions, is 0.0300. The longitudinal polar modes that screen most lie between 16 and 34 meV. Of all this, only ε∞ counts as a value.", "Electrons, at Γ: the conductivity mass is 0.095, and α uses ⟨√m⟩² = 0.095. Summed over the polar modes, α is 0.24, and with a mean phonon of 22 meV the length √(ħ/2mω) is 42.3 Å. The polaron is bound by 5.3 meV, and its mass is 0.098. None of these numbers for the electrons counts as a value, since they rest on that soft vibration.", "Holes, at Γ: the conductivity mass is 0.28, and α uses ⟨√m⟩² = 0.40. Summed over the polar modes, α is 0.50, and with a mean phonon of 22 meV the length √(ħ/2mω) is 20.8 Å. The polaron is bound by 11.0 meV, and its mass is 0.32. With the band's anisotropy, the coupling is taken to add to the polaron's mass as α = 0.76 would in a round band. By direction and band, the masses run from about 0.094 to 0.98 or more, so one mass stands for them only roughly. None of these numbers for the holes counts as a value, since they rest on that soft vibration.", "With so narrow a calculated gap, ε∞ and a light band's mass can be far off, and the polarons' values with them."]}, "run_times": {"this_property": ["r²SCAN DFPT Γ-point phonons, permittivity and Born charges with their ground state (8 atoms, 200 k-points, further k-points of its own for the field's response): 1.9 min on 16 vCPUs (AMD EPYC).", "r²SCAN single point with band energies (8 atoms, 5×5×5 k-mesh, bands at 49 k-points): 23 s on 4 vCPUs (AMD EPYC).", "Together these used 32 vCPU-minutes."]}}